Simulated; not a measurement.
{"formula": "ZnTe", "space_group": "P6_422", "property": "core-level binding energy in X-ray photoemission", "of": {"line": "Te 3d5/2"}, "method": {"name": "HSE06 without the valence electrons' spin–orbit coupling, with a core electron taken out of one atom in a supercell of 54 atoms, and the valence electrons relaxed (ΔSCF)", "program": "dft", "known_error": "In our tests without moments, this calculation in HSE06 put 15 measured lines of elements past Ti too low by 0.4 to 2.8 eV, so only differences between one element's crystals should be set against measurements."}, "notes": ["The hole leaves the supercell charged. The DFT code adds 0.17 eV for its periodic images, with the electrons' permittivity of 10.0 to 12.6 that it gives in r²SCAN.", "Counted from the valence band's top, an energy tells as much of that top as of the atom's charge, and a spectrum that is counted from the Fermi level would lie higher.", "If the valence band's top is mainly of the p states of Te, spin–orbit coupling would raise it, and the energy with it, by tenths of an eV.", "The energies are the calculation's own, with no measured line to set their scale. In the supercell, the DFT code's search for a lower state of the electrons was off. Satellites, vibrations and surfaces are left out.", "The remaining notes are on the crystal's structure and ground state.", "Without spin–orbit coupling, a narrow gap in r²SCAN+rVV10 of a compound of Sb, Te, Hg or Tl can be too wide as well as too narrow.", "With spin–orbit coupling a gap in r²SCAN+rVV10 is usually too narrow, so it needn't be nearer the real one than the gap without."], "structure": {"cell": {"a": 4.272, "c": 9.674}, "sites": [["Zn", "3c", 0.5, 0, 0], ["Te", "3d", 0.5, 0, 0.5]], "relaxed_in": "r²SCAN+rVV10", "starting_structure": "a calculated one from the Materials Project"}, "values": {"binding_energy_from_the_valence_band_top_eV": 569.35, "counted_from": "the valence band's top"}, "ground_state": {"method": "r²SCAN+rVV10", "program": "dft", "energy_above_hull_meV_per_atom": 141, "magnetic_order": "none"}, "notes_on_the_results": {"notes": ["The same calculation in plain r²SCAN gives 572.24 eV. Part of that difference is the core's own, and alike in all of the element's crystals.", "The remaining notes are on the crystal's structure and ground state.", "The crystal's relaxation began in space group P3_121 with 6 atoms in the primitive cell, and ended within 0.03 Å of the higher symmetry of space group P6_422.", "The crystal lies 141 meV per atom above another structure of this formula, a measured one (COD 1540181) in space group F-43m."]}, "run_times": {"this_property": ["HSE06 single point (6 atoms, 81 k-points): 14 s on 16 vCPUs (AMD EPYC).", "r²SCAN DFPT permittivity and Born charges with their ground state (6 atoms, 243 k-points, further k-points of its own for the field's response): 26 s on 16 vCPUs (AMD EPYC).", "pydefect, image-charge correction: 1 s on 4 vCPUs (AMD EPYC).", "HSE06 ΔSCF core-level binding energy from a ground state and a spin-polarised core-hole run (54 atoms, 9 k-points): 34 min on 32 vCPUs (Intel Xeon).", "r²SCAN+rVV10 single point (6 atoms, 81 k-points): 5 s on 4 vCPUs (AMD EPYC).", "r²SCAN single point (6 atoms, 81 k-points): 4 s on 4 vCPUs (AMD EPYC).", "r²SCAN ΔSCF core-level binding energy from a ground state and a spin-polarised core-hole run (54 atoms, 9 k-points): 3.2 min on 16 vCPUs (AMD EPYC).", "Together these used 19 vCPU-hours."]}}